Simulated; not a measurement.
{"formula": "SrPtUO6", "space_group": "P-31c", "property": "electric field gradients and quadrupole couplings", "method": {"name": "r²SCAN", "program": "dft", "known_error": "In our tests on 74 crystals, 83 quadrupole couplings of various elements lay typically 10% from the measured ones, and within 25% four times in five, though small ones can be far off."}, "notes": ["The gradients are for atoms at rest. Vzz is the tensor's principal value of largest size. A coupling is the size of eQVzz/h, for the isotope's tabulated quadrupole moment Q (Stone, IAEA, INDC(NDS)-0833, 2021). The gradients are calculated with harder PAW data than usual, which can change the gradients at elements other than U by about a tenth.", "Spin–orbit coupling is left out, which can move the gradients at and beside Pt and U. In our tests it moved some heavy elements' by next to nothing, and Bi's in Bi₂Se₃ by over half.", "The remaining notes are on the crystal's structure and ground state.", "Where empty 5f levels set the gap, that in r²SCAN can be far narrower than a hybrid functional's, and we haven't tested it against measurement.", "With spin–orbit coupling a gap in r²SCAN is usually too narrow, so it needn't be nearer the real one than the gap without."], "structure": {"cell": {"a": 5.351, "c": 11.024}, "sites": [["Sr", "2b", 0, 0, 0], ["Pt", "2c", "1/3", "2/3", 0.25], ["U", "2d", "2/3", "1/3", 0.25], ["O", "12i", 0.0104, 0.3643, 0.1472]], "relaxed_in": "r²SCAN", "starting_structure": "a calculated one from the Alexandria database"}, "values": {"sites": {"Sr": {"Vzz_1e21_V_per_m2": -5.82, "asymmetry": 0.0, "isotope": "87Sr", "quadrupole_coupling_size_MHz": 42.9, "highest_NQR_line_MHz": 7.16}, "Pt": {"Vzz_1e21_V_per_m2": null}, "U": {"Vzz_1e21_V_per_m2": 30.0, "asymmetry": 0.0, "Vzz_axis": "along c"}, "O": {"Vzz_1e21_V_per_m2": 11.1, "asymmetry": 0.26, "isotope": "17O", "quadrupole_coupling_size_MHz": 6.87, "highest_NQR_line_MHz": 2.03}}}, "ground_state": {"method": "r²SCAN", "program": "dft", "energy_above_hull_meV_per_atom": 69, "magnetic_order": "none"}, "notes_on_the_results": {"notes": ["In 10²¹ V/m², Vzz comes out as −4.58 (asymmetry 0.00) at Pt. That isn't given as a value, since it's what is left of large parts that cancel, on which our codes have disagreed."]}, "run_times": {"this_property": ["r²SCAN single point with electric field gradients (18 atoms, 196 k-points, 800 eV cutoff): 78 s on 4 vCPUs (Intel Xeon)."]}}